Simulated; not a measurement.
{"formula": "Ba2NF", "space_group": "Fd-3m", "property": "refractive index and optical absorption", "method": {"name": "r²SCAN by independent particles, moved to HSE06's gap, without excitons, local fields, phonons or spin–orbit coupling", "program": "dft", "known_error": "In our tests on 54 crystals with direct gaps over 1.2 eV, it missed the refractive index measured below the gap by 3% on average, while Abbe numbers were about a quarter too high, and absorption near the edge was often only half the measured."}, "notes": ["The onsets share the error of HSE06's gap. In our tests on 150 semiconductors to which it gave 1 to 4 eV, HSE06 missed the measured gap by 0.3 eV on average, and was up to about 1 eV too narrow in ionic ones."], "caution": "Some of these results are doubtful; see the notes after them.", "structure": {"origin_choice": 2, "cell": {"a": 11.356}, "sites": [["Ba", "32e", 0.2427, 0.2427, 0.2427], ["N", "16c", 0, 0, 0], ["F", "16d", 0.5, 0.5, 0.5]], "relaxed_in": "r²SCAN", "starting_structure": "a calculated one from the Open Quantum Materials Database"}, "values": {"refractive_index_at_long_wavelengths": 2.18, "electronic_permittivity": 4.76, "refractive_index_at_589_nm": 2.45, "abbe_number": null, "onset_of_direct_absorption_at_1_per_μm_eV": 2.17, "onset_above_band_gap_eV": 0.42, "onset_of_direct_absorption_at_10_per_μm_eV": 3.01, "direct_absorption_at_589_nm_per_μm": 0.053, "efficiency_of_an_ideal_solar_cell_0.5_μm_thick_by_direct_absorption_percent": 14.9}, "ground_state": {"method": "r²SCAN", "program": "dft", "energy_above_hull_meV_per_atom": 0, "magnetic_order": "none"}, "notes_on_the_results": {"notes": ["Every transition is moved up by 0.72 eV, which makes the least direct gap 1.74 eV, as in HSE06. That is also its band gap.", "The transition across r²SCAN's least direct gap, at Γ, is forbidden or nearly so: its Kane energy 2|p|²/m is under 0.01 eV. The first transition at that point whose mean Kane energy is 1 eV or more lies 0.42 eV higher.", "Direct absorption that is under 1 per μm, but can still matter in a thick piece, begins at the least direct gap of 1.74 eV.", "Up to 9 eV, the mean ε₂, smoothed by 0.1 eV, has peaks of 4.3 at 4.2 eV, 6.1 at 5.4 eV, 4.2 at 6.3 eV and 6.5 at 7.9 eV.", "Light of 589 nm lies above the direct gap, so the index there is the real part of a complex one, which we haven't tested and which can change fast with the wavelength. The index rises by 0.1023 from 656 to 486 nm, for an Abbe number of 14.2, which doesn't count, since the crystal absorbs at or near those wavelengths.", "Sunlight (AM1.5G) offers 21.3 mA/cm² above the band gap of 1.74 eV, of which a film 500 nm thick on a mirror, with no reflection at its front, absorbs 11.3. With only the radiative loss of a perfect absorber with that gap, a film's efficiency would be 14.9%.", "The remaining notes are on the crystal's structure and ground state.", "At its size, the gap in r²SCAN is typically 20 to 40% too narrow, by our tests, and can be under half the real one."]}, "run_times": {"this_property": ["HSE06 single point (16 atoms, 4×4×4 k-mesh): 19 s on 16 vCPUs (AMD EPYC).", "r²SCAN single point with independent-particle optics (16 atoms, 4×4×4 k-mesh, 173 bands, k·p interpolation between the k-points): 40 s on 4 vCPUs (AMD EPYC).", "r²SCAN single point with independent-particle optics (16 atoms, 4×4×4 k-mesh, 1 k-point for the optics, 64 empty bands): 17 s on 4 vCPUs (AMD EPYC).", "Together these used 8.9 vCPU-minutes."]}}